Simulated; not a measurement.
{"formula": "PtSeS", "space_group": "P3m1", "property": "core-level binding energy in X-ray photoemission", "of": {"line": "Se 3d5/2"}, "method": {"name": "HSE06 without the valence electrons' spin–orbit coupling, with a core electron taken out of one atom in a supercell of 54 atoms, and the valence electrons relaxed (ΔSCF)", "program": "dft", "known_error": "In our tests without moments, this calculation in HSE06 put 15 measured lines of elements past Ti too low by 0.4 to 2.8 eV, so only differences between one element's crystals should be set against measurements."}, "notes": ["The hole leaves the supercell charged. The DFT code adds 0.11 eV for its periodic images, with the electrons' permittivity of 13.7 to 21.4 that it gives in r²SCAN.", "Counted from the valence band's top, an energy tells as much of that top as of the atom's charge, and a spectrum that is counted from the Fermi level would lie higher.", "The energies are the calculation's own, with no measured line to set their scale. In the supercell, the DFT code's search for a lower state of the electrons was off. Satellites, vibrations and surfaces are left out."], "caution": "The crystal's structure or ground state is in some doubt; see the notes after the results.", "values": {"binding_energy_from_the_valence_band_top_eV": 53.87, "counted_from": "the valence band's top"}, "structure": {"cell": {"a": 3.641, "c": 5.179}, "sites": [["Pt", "1a", 0, 0, 0], ["Se", "1b", "1/3", "2/3", 0.256], ["S", "1c", "2/3", "1/3", 0.7678]], "relaxed_in": "r²SCAN+rVV10", "starting_structure": "a calculated one from the Materials Project"}, "ground_state": {"method": "r²SCAN+rVV10", "program": "dft", "energy_above_hull_meV_per_atom": 11, "magnetic_order": "none"}, "notes_on_the_results": {"notes": ["The same calculation in plain r²SCAN gives 54.88 eV. Part of that difference is the core's own, and alike in all of the element's crystals.", "The remaining notes are on the crystal's structure and ground state.", "In r²SCAN+rVV10, a gap as narrow as this crystal's is often half the real one, or less."]}, "run_times": {"this_property": ["HSE06 single point (3 atoms, 144 k-points): 9 s on 16 vCPUs (AMD EPYC).", "r²SCAN DFPT permittivity and Born charges with their ground state (3 atoms, 700 k-points, further k-points of its own for the field's response): 45 s on 4 vCPUs (AMD EPYC).", "pydefect, image-charge correction: 2 s on 4 vCPUs (AMD EPYC).", "HSE06 ΔSCF core-level binding energy from a ground state and a spin-polarised core-hole run (54 atoms, 2×2×2 k-mesh): 20 min on 32 vCPUs (AMD EPYC).", "r²SCAN+rVV10 single point (3 atoms, 144 k-points): 5 s on 4 vCPUs (AMD EPYC).", "r²SCAN single point (3 atoms, 144 k-points): 5 s on 4 vCPUs (AMD EPYC).", "r²SCAN ΔSCF core-level binding energy from a ground state and a spin-polarised core-hole run (54 atoms, 2×2×2 k-mesh): 85 s on 16 vCPUs (AMD EPYC).", "Together these used 11 vCPU-hours."]}}